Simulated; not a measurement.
{"formula": "SrSnS3", "space_group": "R-3", "property": "Mössbauer parameters", "of": {"nucleus": "119Sn"}, "method": {"name": "r²SCAN+rVV10", "program": "dft", "known_error": "In our tests its isomer shifts missed 27 measured ones by 0.12 mm/s on average, and its splittings were typically a quarter off, and too large for tin(II)."}, "notes": ["The parameters are for atoms at rest. Velocities are for the γ ray of 23.87 keV. The splitting has the sign of eQVzz, for the excited level's tabulated quadrupole moment Q of −132 mb (Stone, IAEA, INDC(NDS)-0833, 2021).", "The isomer shift is against CaSnO₃ or SnO₂, from the density at the nucleus by a straight line that is fitted to the measured shifts of 27 sites. How well it ranks similar crystals hasn't been tested.", "Spin–orbit coupling is left out, which can move the gradients at and beside Sn. In our tests it moved some heavy elements' by next to nothing, and Bi's in Bi₂Se₃ by over half.", "The remaining notes are on the crystal's structure and ground state.", "The gap in r²SCAN+rVV10 is typically 20 to 30% too narrow, by our tests."], "caution": "The crystal's structure or ground state is in some doubt; see the notes after the results.", "structure": {"cell": {"a": 6.787, "c": 19.294}, "sites": [["Sr", "6c", 0, 0, 0.1381], ["Sn", "6c", 0, 0, 0.3393], ["S", "18f", 0.0118, 0.3946, 0.9233]], "relaxed_in": "r²SCAN+rVV10", "starting_structure": "a calculated one from the Alexandria database"}, "values": {"sites": {"Sn": {"isomer_shift_mm_per_s": 1.06, "quadrupole_splitting_mm_per_s": 0.05, "Vzz_1e21_V_per_m2": -0.55, "asymmetry": 0, "Vzz_axis": "along c"}}}, "ground_state": {"method": "r²SCAN+rVV10", "program": "dft", "energy_above_hull_meV_per_atom": 99, "magnetic_order": "none"}, "notes_on_the_results": {"notes": ["By Löwdin's projections, Sn's valence shell holds 1.14 s and 1.94 p electrons, of which the p orbital along the axis of Vzz holds 0.65 electrons, and the two across it 0.64 each on average. These counts move charge from anions to cations, so they compare only between sites with like neighbours, and to about 0.03 electron. In our tests an imbalance of under 0.2 electron followed the gradient poorly. In a few test crystals an s electron was worth about +3.6 mm/s of shift, and a p electron −0.4.", "The remaining notes are on the crystal's structure and ground state.", "The crystal lies 99 meV per atom above another structure of this formula, one from the Materials Project in space group Pnma."]}, "run_times": {"this_property": ["r²SCAN+rVV10 single point with electric field gradients (10 atoms, 196 k-points): 29 s on 4 vCPUs (Intel Xeon).", "r²SCAN+rVV10 single point (10 atoms, 196 k-points): 27 s on 4 vCPUs (Intel Xeon).", "Together these used 3.7 vCPU-minutes."]}}